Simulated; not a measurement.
{"formula": "Se2S", "space_group": "C2", "property": "second-order optical susceptibility", "method": {"name": "r²SCAN perturbation theory to third order, for the electrons at low frequency with the ions held, on the structure from r²SCAN+rVV10", "program": "The DFT code, with our own scripts for the figures over directions", "known_error": "In our tests on CdTe, ZnGeP₂, GaAs and ZnO, whose gaps in r²SCAN are under 1.5 eV, the largest entries were 1.2, 1.2, 1.35 and 3.2 times those measured with infrared light (ZnO's by Zu et al., arXiv:2304.14532), and a smaller entry was far rougher."}, "notes": ["The response has local fields but no excitons, and keeps r²SCAN's own gap, which is about 1.7 eV on its k-mesh, though a mesh can miss the band edges.", "d is half of χ⁽²⁾, in Voigt's notation with x, y and z along a, b and c. Symmetry, and Kleinman's at low frequency, gives the entries that aren't listed, and all change sign in the inverted crystal.", "A powder's d is Kurtz and Perry's root mean square over orientations, which ignores phase matching. The largest d is a size, without its sign.", "Miller's ratio is the powder's d over the cube of the mean linear susceptibility.", "The remaining notes are on the crystal's structure and ground state.", "The gap in r²SCAN+rVV10 is typically 20 to 30% too narrow, by our tests."], "caution": "Some of these results are doubtful; see the notes after them.", "structure": {"cell": {"a": 7.286, "b": 4.447, "c": 4.825, "beta": 90.69}, "sites": [["Se", "4c", 0.1148, 0, 0.3256], ["S", "2a", 0, 0.3068, 0]], "relaxed_in": "r²SCAN+rVV10", "starting_structure": "a calculated one from the Alexandria database"}, "values": {"powder_d_pm_per_V": 80.9, "largest_d_with_pump_and_harmonic_polarised_alike_pm_per_V": 134, "light_polarised_for_that_d": "at θ = 85° from z and φ = 33° from x", "d_pm_per_V": {"d16": -122, "d22": 44.8, "d23": -27.8, "d14": -9.17}, "refractive_indices_for_light_polarised": {"along b": 2.491, "along a": 2.681, "along c": 3.344}, "miller_ratio_pm_per_V": 0.218}, "ground_state": {"method": "r²SCAN+rVV10", "program": "dft", "energy_above_hull_meV_per_atom": 35, "magnetic_order": "none"}, "notes_on_the_results": {"notes": ["The k-points, the basis and the real-space grids leave an error of up to about 6% of the largest entry of χ⁽²⁾. That is the program's own bound, whose part from the k-points was 2 to 25 times the true error in our tests.", "The remaining notes are on the crystal's structure and ground state.", "The crystal's relaxation began in space group P1 with 3 atoms in the primitive cell, and ended within 0.03 Å of the higher symmetry of space group C2."]}, "run_times": {"this_property": ["r²SCAN DFPT Raman tensors and χ⁽²⁾ with their ground state (3 atoms, 180 k-points, 800-point non-uniform k-mesh for the field's response in a reduced basis): 6.2 min on 16 vCPUs (AMD EPYC)."]}}